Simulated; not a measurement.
{"material": "amorphous Mg₀.₇Ba₀.₃O₁ on GaN", "family": "amorphous insulators on GaN and silicon carbide", "design": {"channel": "GaN", "host": "Mg", "guest": "Ba", "share": 0.3, "nitrogen": 0}, "what": "one cell of amorphous Mg₀.₇Ba₀.₃O₁", "formula": "Ba17Mg40O57", "method": "Quenched from the melt with the learned potential PET-MAD, which also gave the vibrations, and relaxed with its cell in r²SCAN (our DFT code). The gap with vibrations is from one snapshot, so its difference from the gap at rest is noisy. A gap is at Γ. It passes over one filled level for every 20 anions, and up to as many empty ones that are spread over fewer than ten atoms. The optical permittivity is from r²SCAN in VASP.", "check_against_measurements": {"summary": "Barriers for holes were compared with 18 photoemission values from three groups, mostly of simple oxides on GaN. A change of insulator within one group's values was 0.63 eV off, against 1.03 eV for predicting no change, but among the metal oxides alone it was hardly better than predicting no change. Barriers for electrons failed the same check (1.6 eV off, no better than no change), and oxynitrides, the interface's own dipole and the other properties are unchecked.", "properties": {"barrier for holes": {"bar": "missed, with an error in a change of 0.63 eV, where 0.5 was allowed and predicting no change gives 1.03", "least_change_taken_as_resolved": "0.65 eV"}}, "failed": {"barrier for electrons": "an error in a change of 1.63 eV, against a bar of 0.50 and 1.60 for predicting no change"}}, "known_limit": "Against 12 measured cases on GaN and SiC, ten of this method's conduction edges were within about 0.8 eV, as often high as low. MgO's was about 3 eV too low, and that of an oxide of Al and Ti 1.5 eV too high. So a change in the barrier for electrons between insulators was no better than predicting none.", "caveats": ["By our own rule, a cell is partly crystallised if its cations' strongest Bragg peak is over half a perfect crystal's. Glassy ones have 0.15 to 0.4 of it, and some lie between.", "The hybrid's gaps of these glasses can miss those of real films by about 2 eV either way. Silica's is 9.9 eV against a measured 8.9 (Afanas'ev and Stesmans, 2000), and MgO's barriers on GaN are 2.3 eV for holes and 0.1 for electrons, against a measured 1.2 and 2.8 (Supardan and colleagues, 2019)."], "quench_ps": 13.8, "partly_crystallised": false, "density_g_cm3": 4.109, "optical_permittivity_zz": 3.273, "gap_ev": {"r2scan": 3.462, "hse06": 4.344, "dielectric_dependent_pbe0": 5.561, "dielectric_dependent_pbe0_with_vibrations": 5.264}, "cations": {"Ba": {"anions_around": 6.176, "median_bond_angstrom": 2.772}, "Mg": {"anions_around": 4.175, "median_bond_angstrom": 1.989}}, "largest_force_left_ev_angstrom": 0.013, "structure_from_learned_potential": {"lattice_angstrom": [[12.032, 0.0, 0.0], [0.0, 12.032, 0.0], [0.0, 0.0, 12.032]], "sites_fractional": [["Ba", 0.7518, 0.5959, 0.0048], ["O", 0.4524, 0.0122, 0.2312], ["O", 0.5706, 0.648, 0.1787], ["Mg", 0.9415, 0.4795, 0.7058], ["O", 0.372, 0.2707, 0.4749], ["Mg", 0.8633, 0.7454, 0.8276], ["Ba", 0.0725, 0.2077, 0.081], ["Ba", 0.5253, 0.4097, 0.6971], ["O", 0.4591, 0.4681, 0.336], ["Mg", 0.5516, 0.6697, 0.8162], ["O", 0.6074, 0.6268, 0.6683], ["O", 0.8231, 0.7267, 0.6509], ["Mg", 0.9907, 0.2651, 0.3771], ["Mg", 0.9367, 0.8382, 0.6256], ["Mg", 0.6427, 0.7798, 0.2376], ["O", 0.9922, 0.3613, 0.7978], ["O", 0.4916, 0.9119, 0.98], ["Mg", 0.1486, 0.4555, 0.2574], ["Mg", 0.7068, 0.1481, 0.9344], ["O", 0.0924, 0.2801, 0.5113], ["Mg", 0.5915, 0.3812, 0.9515], ["Ba", 0.2768, 0.9436, 0.0393], ["O", 0.4163, 0.1997, 0.6997], ["O", 0.0667, 0.5323, 0.6138], ["Ba", 0.4673, 0.0053, 0.7872], ["Mg", 0.3642, 0.8835, 0.2842], ["O", 0.5959, 0.2304, 0.3074], ["O", 0.4304, 0.364, 0.9015], ["O", 0.8087, 0.5751, 0.2213], ["O", 0.53, 0.0483, 0.486], ["O", 0.6157, 0.2885, 0.5474], ["O", 0.0378, 0.1294, 0.29], ["Mg", 0.5666, 0.075, 0.3319], ["O", 0.3548, 0.7765, 0.1598], ["Mg", 0.7972, 0.9173, 0.3891], ["Mg", 0.5408, 0.8889, 0.4833], ["O", 0.7982, 0.2887, 0.1917], ["O", 0.8811, 0.5805, 0.8205], ["O", 0.9323, 0.8844, 0.2975], ["Ba", 0.8335, 0.6186, 0.4507], ["Ba", 0.84, 0.994, 0.1169], ["O", 0.6695, 0.805, 0.3952], ["Mg", 0.48, 0.7602, 0.0566], ["O", 0.8466, 0.9437, 0.5433], ["O", 0.9504, 0.1537, 0.704], ["O", 0.2107, 0.6242, 0.7673], ["Mg", 0.3412, 0.428, 0.4434], ["Ba", 0.375, 0.2862, 0.0926], ["O", 0.138, 0.6077, 0.2027], ["Mg", 0.7581, 0.3601, 0.5081], ["Ba", 0.2608, 0.151, 0.3409], ["Mg", 0.7562, 0.584, 0.7099], ["Mg", 0.0647, 0.9695, 0.2442], ["Mg", 0.8905, 0.244, 0.8273], ["O", 0.6836, 0.0202, 0.8439], ["Ba", 0.0722, 0.5172, 0.9326], ["O", 0.205, 0.3119, 0.2047], ["O", 0.2028, 0.0826, 0.6138], ["Mg", 0.6378, 0.2697, 0.1613], ["Mg", 0.082, 0.441, 0.4797], ["Ba", 0.1158, 0.0431, 0.8072], ["O", 0.2101, 0.9367, 0.3043], ["Mg", 0.6534, 0.886, 0.934], ["O", 0.3409, 0.5224, 0.0789], ["O", 0.1688, 0.736, 0.9865], ["Mg", 0.0395, 0.8277, 0.9517], ["O", 0.2553, 0.1687, 0.9439], ["O", 0.272, 0.8959, 0.8121], ["O", 0.8475, 0.2345, 0.4505], ["O", 0.2077, 0.4986, 0.4028], ["O", 0.7258, 0.0363, 0.3035], ["O", 0.5385, 0.8619, 0.6421], ["O", 0.8129, 0.4698, 0.6107], ["O", 0.0584, 0.9553, 0.0712], ["O", 0.0823, 0.7952, 0.5602], ["Mg", 0.8883, 0.4307, 0.219], ["Mg", 0.8358, 0.3092, 0.0336], ["O", 0.8781, 0.164, 0.9712], ["Mg", 0.4891, 0.1866, 0.5515], ["Mg", 0.6729, 0.7856, 0.6741], ["Mg", 0.7613, 0.1927, 0.3239], ["O", 0.996, 0.4239, 0.3377], ["O", 0.3713, 0.5038, 0.5855], ["Mg", 0.0876, 0.6891, 0.6855], ["Mg", 0.6606, 0.5149, 0.2449], ["O", 0.6893, 0.7584, 0.8426], ["O", 0.6877, 0.4635, 0.3974], ["O", 0.5849, 0.4173, 0.1177], ["Mg", 0.2316, 0.4961, 0.6701], ["O", 0.2187, 0.3339, 0.7176], ["Mg", 0.2757, 0.2295, 0.6044], ["Mg", 0.5513, 0.0013, 0.1032], ["Ba", 0.9655, 0.7141, 0.1765], ["Mg", 0.4216, 0.5272, 0.9405], ["O", 0.5837, 0.5282, 0.8879], ["O", 0.604, 0.1501, 0.0589], ["Mg", 0.5589, 0.3538, 0.3994], ["O", 0.4043, 0.813, 0.4247], ["Ba", 0.021, 0.0561, 0.503], ["O", 0.7288, 0.3094, 0.9034], ["Ba", 0.7425, 0.0972, 0.6288], ["Ba", 0.1915, 0.708, 0.3873], ["Mg", 0.2746, 0.7391, 0.8588], ["Ba", 0.5086, 0.6326, 0.4803], ["O", 0.8942, 0.7674, 0.9892], ["O", 0.4222, 0.6891, 0.9134], ["O", 0.6628, 0.8683, 0.1038], ["O", 0.9486, 0.4172, 0.0678], ["Ba", 0.2843, 0.8912, 0.5955], ["Mg", 0.4562, 0.5297, 0.1874], ["O", 0.004, 0.8213, 0.7826], ["Mg", 0.0637, 0.2789, 0.6758], ["Mg", 0.2531, 0.6608, 0.1048], ["Mg", 0.3236, 0.2635, 0.8257]]}, "structure_after_r2scan": {"lattice_angstrom": [[12.09, 0.259, 0.32], [0.259, 11.507, -0.398], [0.32, -0.398, 12.285]], "sites_fractional": [["Ba", 0.7615, 0.586, 0.9984], ["O", 0.4424, 0.0113, 0.2365], ["O", 0.5694, 0.6158, 0.1506], ["Mg", 0.9394, 0.4737, 0.6795], ["O", 0.3556, 0.2868, 0.4942], ["Mg", 0.8645, 0.7596, 0.8409], ["Ba", 0.0651, 0.2164, 0.104], ["Ba", 0.4934, 0.4328, 0.701], ["O", 0.4711, 0.4911, 0.3411], ["Mg", 0.5557, 0.6617, 0.8365], ["O", 0.6016, 0.6441, 0.6836], ["O", 0.822, 0.7662, 0.6784], ["Mg", 0.9805, 0.2591, 0.3808], ["Mg", 0.9161, 0.9087, 0.6687], ["Mg", 0.6688, 0.7295, 0.2331], ["O", 0.9821, 0.3337, 0.7497], ["O", 0.4932, 0.9031, 0.9947], ["Mg", 0.1488, 0.4547, 0.2628], ["Mg", 0.7329, 0.1067, 0.9015], ["O", 0.081, 0.2748, 0.4999], ["Mg", 0.6173, 0.3473, 0.9125], ["Ba", 0.287, 0.9587, 0.0489], ["O", 0.4148, 0.2029, 0.7021], ["O", 0.066, 0.5466, 0.6083], ["Ba", 0.47, 0.0235, 0.8136], ["Mg", 0.3606, 0.8817, 0.2962], ["O", 0.5566, 0.2405, 0.2599], ["O", 0.4529, 0.3443, 0.9172], ["O", 0.7798, 0.5894, 0.2269], ["O", 0.5428, 0.0712, 0.4758], ["O", 0.5991, 0.3246, 0.5299], ["O", 0.037, 0.1227, 0.2877], ["Mg", 0.5531, 0.0902, 0.3238], ["O", 0.3673, 0.7471, 0.186], ["Mg", 0.7774, 0.9275, 0.3697], ["Mg", 0.5384, 0.907, 0.4842], ["O", 0.8291, 0.2454, 0.1824], ["O", 0.8945, 0.5845, 0.8058], ["O", 0.9284, 0.8796, 0.2885], ["Ba", 0.8624, 0.7004, 0.4799], ["Ba", 0.8447, 0.9881, 0.1137], ["O", 0.6619, 0.8073, 0.3838], ["Mg", 0.4923, 0.7498, 0.0703], ["O", 0.8302, 0.9359, 0.5205], ["O", 0.9326, 0.0935, 0.6878], ["O", 0.1917, 0.6587, 0.763], ["Mg", 0.3472, 0.4463, 0.4482], ["Ba", 0.3898, 0.2857, 0.1126], ["O", 0.145, 0.6157, 0.224], ["Mg", 0.7541, 0.3814, 0.4958], ["Ba", 0.2453, 0.1604, 0.359], ["Mg", 0.7565, 0.6093, 0.7144], ["Mg", 0.0662, 0.959, 0.2295], ["Mg", 0.8748, 0.2275, 0.796], ["O", 0.6939, 0.9674, 0.8203], ["Ba", 0.0783, 0.4923, 0.8905], ["O", 0.2096, 0.3, 0.2128], ["O", 0.1804, 0.1129, 0.6433], ["Mg", 0.6667, 0.2218, 0.14], ["Mg", 0.0787, 0.4411, 0.4764], ["Ba", 0.1005, 0.0577, 0.8379], ["O", 0.1998, 0.927, 0.3069], ["Mg", 0.6553, 0.8786, 0.9518], ["O", 0.3512, 0.5077, 0.1026], ["O", 0.1689, 0.7223, 0.9987], ["Mg", 0.0468, 0.8263, 0.9593], ["O", 0.2591, 0.175, 0.9508], ["O", 0.2805, 0.9026, 0.8382], ["O", 0.8391, 0.2308, 0.4582], ["O", 0.2077, 0.4921, 0.4028], ["O", 0.7127, 0.0534, 0.289], ["O", 0.5366, 0.8897, 0.6421], ["O", 0.8136, 0.5023, 0.5886], ["O", 0.0672, 0.9673, 0.0654], ["O", 0.0569, 0.8191, 0.5703], ["Mg", 0.8649, 0.4303, 0.2406], ["Mg", 0.8395, 0.3086, 0.0387], ["O", 0.8824, 0.1686, 0.9426], ["Mg", 0.4812, 0.2077, 0.5518], ["Mg", 0.6667, 0.8286, 0.7135], ["Mg", 0.7646, 0.2098, 0.324], ["O", 0.9921, 0.4218, 0.3346], ["O", 0.3631, 0.548, 0.5786], ["Mg", 0.061, 0.7127, 0.6923], ["Mg", 0.6503, 0.4833, 0.2114], ["O", 0.6926, 0.7382, 0.8623], ["O", 0.7166, 0.3977, 0.3376], ["O", 0.6774, 0.3668, 0.0632], ["Mg", 0.2261, 0.5259, 0.6638], ["O", 0.2471, 0.3829, 0.7483], ["Mg", 0.2726, 0.25, 0.6329], ["Mg", 0.5598, 0.9783, 0.1234], ["Ba", 0.965, 0.6811, 0.1665], ["Mg", 0.4506, 0.5113, 0.9736], ["O", 0.5994, 0.5097, 0.8827], ["O", 0.652, 0.0851, 0.0408], ["Mg", 0.5626, 0.3573, 0.3786], ["O", 0.3968, 0.8322, 0.4418], ["Ba", 0.0171, 0.0079, 0.4698], ["O", 0.7102, 0.2409, 0.8127], ["Ba", 0.7207, 0.1153, 0.607], ["Ba", 0.1956, 0.7129, 0.406], ["Mg", 0.2767, 0.7348, 0.8716], ["Ba", 0.5254, 0.6547, 0.5016], ["O", 0.8977, 0.7766, 0.9978], ["O", 0.4194, 0.6716, 0.9305], ["O", 0.6578, 0.8339, 0.1122], ["O", 0.9384, 0.4329, 0.0718], ["Ba", 0.2812, 0.8989, 0.6293], ["Mg", 0.4269, 0.5852, 0.2211], ["O", 0.9999, 0.8488, 0.8026], ["Mg", 0.0419, 0.2144, 0.6386], ["Mg", 0.2517, 0.6528, 0.1107], ["Mg", 0.3295, 0.2755, 0.844]]}, "run_times": ["r²SCAN and HSE06 on the channel's crystal in our DFT code (4 atoms): 11 s on 16 vCPUs (Intel Xeon).", "melt, quench and vibrations of the glass with PET-MAD, 6 runs (114 atoms): 1,290 to 1,494 s each on 4 vCPUs (Intel Xeon).", "r²SCAN relaxation of the glass in our DFT code, 6 runs (114 atoms): 246 to 1,101 s each on 16 vCPUs (Intel Xeon).", "levels of the glass in our DFT code, once with HSE06 and twice with dielectric-dependent PBE0, 6 runs (114 atoms): 448 to 761 s each on 16 vCPUs (Intel Xeon).", "melt and quench of the insulator on the channel with PET-MAD, 10 runs (297 atoms): 540 to 1,644 s each on 16 vCPUs (AMD EPYC, Intel Xeon).", "r²SCAN relaxation of the stack in our DFT code, 10 runs (387 atoms): 394 to 1,120 s each on 16 vCPUs (Intel Xeon)."]}